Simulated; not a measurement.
{"material": "amorphous HfSrO₃ on InGaP₂", "family": "amorphous insulators on silicon, germanium and other cubic channels", "design": {"channel": "InGaP2", "host": "Hf", "guest": "Sr", "share": 0.5, "nitrogen": 0}, "what": "one periodic stack of amorphous HfSrO₃ and InGaP₂(001), with two interfaces", "formula": "Ga24Hf25In24Sr25O87P40", "method": "A stack is periodic, with two abrupt interfaces on InGaP₂(001), and has no native oxide, interlayer, hydrogen or fixed charge. Both of the channel's faces end in Ga and In. The insulator has just enough extra anions to take the electrons of the faces' cut bonds. The channel is an unstrained, ordered cell of eight atoms, and not a random alloy. The insulator was melted and quenched between the faces by the learned potential PET-MAD, with every mass set to 25 u, under restraints that keep the channel whole, its back bonds free of anions, the anions apart and the film unpolarised. Then r²SCAN relaxed it for up to about eight steps at one k-point, with the channel's inner planes held, and lined up the two sides by the potentials at their atoms. The insulator's edges are medians over 6 cells of the glass alone, which PET-MAD quenched and r²SCAN relaxed. They are from PBE0 with 1/ε∞ of exact exchange, in one snapshot of PET-MAD's zero-point and 300 K vibrations. The channel's edges are HSE06's at r²SCAN's lattice, with the valence edge raised as spin–orbit coupling raises r²SCAN's. The code is our DFT code, but for the channel's lattice and spin–orbit shift and the glass's ε∞, which are VASP's.", "check_against_measurements": {"summary": "This method failed its check, against internal photoemission from one group on 12 channels and photoemission from seven groups on silicon. Between channels, a change in the insulator's conduction edge over the channel's valence edge was 0.68 eV off (root mean square), where 0.5 was allowed and predicting no change gives 0.70. A change of insulator was 0.69 eV off for electrons, against 0.64, and 0.87 for holes, against 0.92. Without silica, both were about twice as far off as predicting no change. Against internal photoemission, the conduction edges of insulators other than silica lay 0.5 eV too low on silicon, on average, and 0.5 eV too high on germanium. Barriers for holes were 0.7 eV too high on average, and Al₂O₃'s and HfO₂'s on silicon 0.9 to 2.3 eV too high. Nine of the alloy channels weren't compared, SiGe among them. The channel's gap, which the barrier for electrons subtracts, is unchecked, as are the density, the permittivity and the bonds.", "properties": {}}, "caveats": ["The potential feels no long-range field, and it sets where the ions near the interface end up, and so the interface's dipole. Melting eight pairs again in r²SCAN moved their mean barriers by up to 0.7 eV, and the standard errors leave that out.", "A stack has a gap if r²SCAN gives it over 0.3 eV at its one k-point. The others are averaged in, and the mean is unsound if they are the majority.", "By our own rule, a cell is partly crystallised if its cations' strongest Bragg peak is over half a perfect crystal's. Glassy ones have 0.15 to 0.4 of it, and some lie between.", "The hybrid's gaps of these glasses can miss those of real films by about 2 eV either way. Silica's is 9.9 eV against a measured 8.9 (Afanas'ev and Stesmans, 2000)."], "this_stack": {"electron_barrier_ev": 2.02, "hole_barrier_ev": 1.879, "r2scan_gap_at_one_k_point_ev": 2.075}, "mean_of_all_stacks": {"electron_barrier_ev": 1.654, "hole_barrier_ev": 2.245, "percent_with_a_gap": 100.0}, "partly_crystallised": false, "strongest_bragg_peak_of_the_cations": 0.241, "mean_atom_of_the_channel_faces": {"bonds_to_insulator_anions": 2.188, "bonds_to_insulator_cations": 0.0, "bonds_along_the_face": 0.0, "share_with_under_four_bonds": 0.062}, "largest_force_left_ev_angstrom": 0.249, "quench_ps": 13.8, "structure_from_learned_potential": {"lattice_angstrom": [[11.355, 0.0, 0.0], [0.0, 11.355, 0.0], [0.0, 0.0, 34.777]], "sites_fractional": [["Ga", 0.0238, 0.0391, 0.4073], ["In", 0.2816, 0.2604, 0.4171], ["Ga", 0.0219, 0.5174, 0.4061], ["In", 0.247, 0.759, 0.4108], ["Ga", 0.536, 0.0082, 0.4033], ["In", 0.8039, 0.2992, 0.4186], ["Ga", 0.5108, 0.4999, 0.4046], ["In", 0.7376, 0.7206, 0.403], ["P", 0.1332, 0.3748, 0.3711], ["P", 0.4011, 0.1293, 0.3713], ["P", 0.1117, 0.8825, 0.3685], ["P", 0.3864, 0.6321, 0.368], ["P", 0.6327, 0.3695, 0.3702], ["P", 0.8864, 0.1444, 0.371], ["P", 0.621, 0.8668, 0.3648], ["P", 0.8958, 0.6271, 0.3644], ["Ga", 0.0085, 0.2573, 0.3281], ["In", 0.2552, 0.0045, 0.3284], ["Ga", 0.0041, 0.7572, 0.3257], ["In", 0.2537, 0.5039, 0.3273], ["Ga", 0.5101, 0.2543, 0.3276], ["In", 0.7582, 0.0084, 0.3274], ["Ga", 0.4969, 0.7485, 0.325], ["In", 0.7533, 0.5004, 0.3262], ["P", 0.1144, 0.125, 0.2857], ["P", 0.3856, 0.375, 0.2857], ["P", 0.1144, 0.625, 0.2857], ["P", 0.3856, 0.875, 0.2857], ["P", 0.6144, 0.125, 0.2857], ["P", 0.8856, 0.375, 0.2857], ["P", 0.6144, 0.625, 0.2857], ["P", 0.8856, 0.875, 0.2857], ["Ga", 0.0, 0.0, 0.2449], ["In", 0.25, 0.25, 0.2449], ["Ga", 0.0, 0.5, 0.2449], ["In", 0.25, 0.75, 0.2449], ["Ga", 0.5, 0.0, 0.2449], ["In", 0.75, 0.25, 0.2449], ["Ga", 0.5, 0.5, 0.2449], ["In", 0.75, 0.75, 0.2449], ["P", 0.1144, 0.375, 0.2041], ["P", 0.3856, 0.125, 0.2041], ["P", 0.1144, 0.875, 0.2041], ["P", 0.3856, 0.625, 0.2041], ["P", 0.6144, 0.375, 0.2041], ["P", 0.8856, 0.125, 0.2041], ["P", 0.6144, 0.875, 0.2041], ["P", 0.8856, 0.625, 0.2041], ["Ga", 0.0, 0.25, 0.1633], ["In", 0.25, 0.0, 0.1633], ["Ga", 0.0, 0.75, 0.1633], ["In", 0.25, 0.5, 0.1633], ["Ga", 0.5, 0.25, 0.1633], ["In", 0.75, 0.0, 0.1633], ["Ga", 0.5, 0.75, 0.1633], ["In", 0.75, 0.5, 0.1633], ["P", 0.1144, 0.125, 0.1224], ["P", 0.3856, 0.375, 0.1224], ["P", 0.1144, 0.625, 0.1224], ["P", 0.3856, 0.875, 0.1224], ["P", 0.6144, 0.125, 0.1224], ["P", 0.8856, 0.375, 0.1224], ["P", 0.6144, 0.625, 0.1224], ["P", 0.8856, 0.875, 0.1224], ["Ga", 0.9974, 0.002, 0.0816], ["In", 0.2523, 0.2493, 0.0819], ["Ga", 0.9997, 0.5008, 0.082], ["In", 0.2454, 0.7546, 0.0806], ["Ga", 0.4968, 0.0037, 0.08], ["In", 0.7483, 0.2511, 0.0799], ["Ga", 0.4992, 0.4996, 0.0803], ["In", 0.7494, 0.7496, 0.0823], ["P", 0.1333, 0.3945, 0.0423], ["P", 0.3706, 0.121, 0.0371], ["P", 0.1017, 0.8744, 0.0392], ["P", 0.3819, 0.6303, 0.0404], ["P", 0.6126, 0.373, 0.0381], ["P", 0.8895, 0.1281, 0.0379], ["P", 0.627, 0.8856, 0.0413], ["P", 0.8734, 0.6137, 0.0411], ["Ga", 0.0258, 0.2609, 0.0074], ["In", 0.2102, 0.0135, 0.9947], ["Ga", 0.9757, 0.7469, 0.0023], ["In", 0.269, 0.5021, 0.9914], ["Ga", 0.4739, 0.2651, 0.9974], ["In", 0.7814, 0.9783, 0.9957], ["Ga", 0.5083, 0.7568, 0.0054], ["In", 0.7286, 0.5156, 0.9938], ["Sr", 0.4407, 0.8495, 0.838], ["Sr", 0.0167, 0.5808, 0.6381], ["Hf", 0.3435, 0.8058, 0.9279], ["O", 0.994, 0.4463, 0.575], ["Hf", 0.5433, 0.2624, 0.5796], ["O", 0.9444, 0.616, 0.517], ["O", 0.1432, 0.1363, 0.4249], ["O", 0.7843, 0.567, 0.7873], ["O", 0.5172, 0.6287, 0.7438], ["O", 0.1669, 0.1972, 0.8902], ["O", 0.6434, 0.4002, 0.9445], ["O", 0.8653, 0.1253, 0.5604], ["Sr", 0.1246, 0.402, 0.7122], ["Hf", 0.0194, 0.2219, 0.9223], ["Hf", 0.299, 0.1782, 0.6305], ["Hf", 0.9249, 0.6351, 0.7458], ["Sr", 0.8186, 0.7862, 0.6661], ["O", 0.2065, 0.9019, 0.4538], ["O", 0.122, 0.6241, 0.4314], ["O", 0.113, 0.1633, 0.9735], ["Sr", 0.8075, 0.8444, 0.8149], ["O", 0.04, 0.5225, 0.7652], ["Sr", 0.4936, 0.9467, 0.6646], ["O", 0.6914, 0.3456, 0.5846], ["Sr", 0.3935, 0.2356, 0.8838], ["O", 0.3497, 0.0006, 0.8995], ["O", 0.4299, 0.8764, 0.6029], ["O", 0.755, 0.2601, 0.4741], ["Hf", 0.2617, 0.2845, 0.5358], ["O", 0.584, 0.4797, 0.6906], ["O", 0.4385, 0.5872, 0.6314], ["O", 0.3226, 0.4696, 0.7447], ["Sr", 0.7044, 0.7634, 0.9192], ["O", 0.2966, 0.1918, 0.4798], ["Hf", 0.4961, 0.6483, 0.6839], ["Sr", 0.2131, 0.69, 0.7225], ["O", 0.4034, 0.445, 0.8955], ["O", 0.1016, 0.1881, 0.5241], ["O", 0.9825, 0.0152, 0.46], ["O", 0.4373, 0.3307, 0.536], ["O", 0.5952, 0.6446, 0.9744], ["O", 0.1786, 0.9546, 0.5244], ["O", 0.4188, 0.4059, 0.9767], ["Hf", 0.7422, 0.0368, 0.5894], ["O", 0.5588, 0.4965, 0.805], ["O", 0.8354, 0.5336, 0.9402], ["O", 0.2288, 0.3202, 0.5915], ["O", 0.3213, 0.7175, 0.7863], ["O", 0.119, 0.9075, 0.8568], ["Sr", 0.0243, 0.2736, 0.6173], ["O", 0.1885, 0.4636, 0.9377], ["O", 0.0813, 0.5967, 0.8842], ["O", 0.4773, 0.1658, 0.9556], ["O", 0.5925, 0.1284, 0.5385], ["Hf", 0.3076, 0.4563, 0.6274], ["Sr", 0.587, 0.7113, 0.5915], ["O", 0.9106, 0.4414, 0.4368], ["O", 0.5724, 0.0809, 0.8842], ["O", 0.89, 0.873, 0.5347], ["O", 0.2282, 0.5622, 0.5889], ["O", 0.5055, 0.8386, 0.907], ["O", 0.8252, 0.2146, 0.9153], ["O", 0.8286, 0.6671, 0.86], ["O", 0.7906, 0.7727, 0.4562], ["O", 0.7412, 0.1678, 0.8331], ["Sr", 0.7486, 0.4561, 0.6428], ["O", 0.9662, 0.7652, 0.7804], ["O", 0.6494, 0.3394, 0.7564], ["O", 0.3668, 0.7699, 0.6849], ["O", 0.215, 0.5548, 0.6669], ["Sr", 0.5267, 0.2249, 0.4791], ["Sr", 0.9994, 0.7907, 0.4743], ["Sr", 0.452, 0.3101, 0.7033], ["Sr", 0.8996, 0.3077, 0.5292], ["O", 0.3727, 0.1316, 0.5764], ["O", 0.2726, 0.5227, 0.8324], ["Hf", 0.86, 0.7167, 0.557], ["Sr", 0.5838, 0.7873, 0.4808], ["Sr", 0.7838, 0.0297, 0.4924], ["O", 0.7004, 0.6708, 0.5326], ["O", 0.1866, 0.4306, 0.5172], ["O", 0.871, 0.8343, 0.9722], ["O", 0.9642, 0.3834, 0.8926], ["Hf", 0.1705, 0.0177, 0.8948], ["O", 0.5919, 0.0994, 0.613], ["O", 0.6166, 0.7554, 0.8239], ["O", 0.6163, 0.5976, 0.4319], ["O", 0.4147, 0.3963, 0.4345], ["O", 0.6026, 0.5921, 0.8925], ["O", 0.807, 0.925, 0.8764], ["O", 0.3578, 0.6319, 0.9425], ["Hf", 0.1486, 0.0759, 0.4819], ["O", 0.4376, 0.8931, 0.5196], ["O", 0.1899, 0.9033, 0.9425], ["Hf", 0.2655, 0.5557, 0.8885], ["Sr", 0.1418, 0.727, 0.8221], ["O", 0.7766, 0.6042, 0.7128], ["Hf", 0.676, 0.6007, 0.8393], ["O", 0.7336, 0.4122, 0.8544], ["Hf", 0.638, 0.3052, 0.8131], ["O", 0.8407, 0.9588, 0.6264], ["O", 0.0033, 0.7009, 0.6984], ["Hf", 0.655, 0.5168, 0.7456], ["O", 0.1482, 0.0963, 0.6248], ["Hf", 0.2846, 0.8304, 0.4999], ["Hf", 0.7827, 0.3874, 0.9088], ["O", 0.4271, 0.8747, 0.9761], ["Hf", 0.7466, 0.0838, 0.8835], ["O", 0.0489, 0.663, 0.9638], ["Hf", 0.0985, 0.5656, 0.549], ["O", 0.3744, 0.7344, 0.4587], ["O", 0.4864, 0.2521, 0.8236], ["O", 0.002, 0.0492, 0.9141], ["O", 0.591, 0.0196, 0.4507], ["O", 0.6509, 0.9096, 0.5641], ["Sr", 0.9518, 0.4943, 0.8316], ["O", 0.6881, 0.9955, 0.9447], ["O", 0.0358, 0.7125, 0.582], ["Sr", 0.9815, 0.8203, 0.9086], ["O", 0.8012, 0.661, 0.6109], ["Sr", 0.7732, 0.5526, 0.4799], ["Sr", 0.2889, 0.5387, 0.4697], ["Sr", 0.0341, 0.982, 0.5759], ["Hf", 0.4846, 0.9939, 0.5639], ["Hf", 0.02, 0.5158, 0.9335], ["O", 0.447, 0.3278, 0.6246], ["O", 0.9534, 0.3997, 0.6653], ["O", 0.6094, 0.7601, 0.6643], ["Hf", 0.5158, 0.0105, 0.9329], ["O", 0.3909, 0.12, 0.6747], ["O", 0.2974, 0.7299, 0.877], ["O", 0.198, 0.6883, 0.515], ["Sr", 0.2718, 0.746, 0.6208], ["Hf", 0.3887, 0.5548, 0.7875], ["O", 0.9736, 0.3482, 0.965], ["O", 0.2524, 0.3206, 0.6653], ["Hf", 0.5084, 0.5156, 0.9345]]}, "structure_after_r2scan": {"lattice_angstrom": [[11.355, 0.0, 0.0], [0.0, 11.355, 0.0], [0.0, 0.0, 34.777]], "sites_fractional": [["Ga", 0.0184, 0.0274, 0.4059], ["In", 0.2779, 0.2468, 0.4174], ["Ga", 0.0137, 0.5073, 0.4044], ["In", 0.2437, 0.7436, 0.4112], ["Ga", 0.5299, 0.002, 0.403], ["In", 0.7894, 0.2937, 0.4155], ["Ga", 0.5025, 0.4929, 0.4053], ["In", 0.7318, 0.7149, 0.4049], ["P", 0.1308, 0.3667, 0.371], ["P", 0.3987, 0.1253, 0.3697], ["P", 0.111, 0.8733, 0.3684], ["P", 0.3853, 0.6278, 0.3675], ["P", 0.6247, 0.3672, 0.3686], ["P", 0.8825, 0.1387, 0.3705], ["P", 0.6176, 0.8609, 0.3648], ["P", 0.8903, 0.6253, 0.3646], ["Ga", 0.006, 0.2539, 0.3281], ["In", 0.2515, 0.0002, 0.3288], ["Ga", 0.0014, 0.754, 0.3256], ["In", 0.2503, 0.4997, 0.3276], ["Ga", 0.506, 0.2513, 0.3267], ["In", 0.7538, 0.0038, 0.3277], ["Ga", 0.4947, 0.7459, 0.3247], ["In", 0.7497, 0.4982, 0.3262], ["P", 0.1144, 0.125, 0.2857], ["P", 0.3856, 0.375, 0.2857], ["P", 0.1144, 0.625, 0.2857], ["P", 0.3856, 0.875, 0.2857], ["P", 0.6144, 0.125, 0.2857], ["P", 0.8856, 0.375, 0.2857], ["P", 0.6144, 0.625, 0.2857], ["P", 0.8856, 0.875, 0.2857], ["Ga", 0.0, 0.0, 0.2449], ["In", 0.25, 0.25, 0.2449], ["Ga", 0.0, 0.5, 0.2449], ["In", 0.25, 0.75, 0.2449], ["Ga", 0.5, 0.0, 0.2449], ["In", 0.75, 0.25, 0.2449], ["Ga", 0.5, 0.5, 0.2449], ["In", 0.75, 0.75, 0.2449], ["P", 0.1144, 0.375, 0.2041], ["P", 0.3856, 0.125, 0.2041], ["P", 0.1144, 0.875, 0.2041], ["P", 0.3856, 0.625, 0.2041], ["P", 0.6144, 0.375, 0.2041], ["P", 0.8856, 0.125, 0.2041], ["P", 0.6144, 0.875, 0.2041], ["P", 0.8856, 0.625, 0.2041], ["Ga", 0.0, 0.25, 0.1633], ["In", 0.25, 0.0, 0.1633], ["Ga", 0.0, 0.75, 0.1633], ["In", 0.25, 0.5, 0.1633], ["Ga", 0.5, 0.25, 0.1633], ["In", 0.75, 0.0, 0.1633], ["Ga", 0.5, 0.75, 0.1633], ["In", 0.75, 0.5, 0.1633], ["P", 0.1144, 0.125, 0.1224], ["P", 0.3856, 0.375, 0.1224], ["P", 0.1144, 0.625, 0.1224], ["P", 0.3856, 0.875, 0.1224], ["P", 0.6144, 0.125, 0.1224], ["P", 0.8856, 0.375, 0.1224], ["P", 0.6144, 0.625, 0.1224], ["P", 0.8856, 0.875, 0.1224], ["Ga", 0.9969, 0.003, 0.0818], ["In", 0.251, 0.251, 0.0816], ["Ga", 0.9982, 0.5016, 0.0821], ["In", 0.2456, 0.7545, 0.081], ["Ga", 0.4952, 0.0049, 0.0801], ["In", 0.747, 0.2524, 0.0799], ["Ga", 0.4973, 0.5009, 0.0803], ["In", 0.7479, 0.7509, 0.0826], ["P", 0.1303, 0.3956, 0.0419], ["P", 0.3704, 0.1228, 0.0367], ["P", 0.1016, 0.8756, 0.0401], ["P", 0.378, 0.6283, 0.0402], ["P", 0.6098, 0.3746, 0.038], ["P", 0.8895, 0.1298, 0.0384], ["P", 0.6239, 0.8859, 0.0414], ["P", 0.8696, 0.6127, 0.0418], ["Ga", 0.0247, 0.2612, 0.0064], ["In", 0.2076, 0.0166, 0.9954], ["Ga", 0.9737, 0.7472, 0.0044], ["In", 0.2582, 0.5059, 0.9899], ["Ga", 0.4725, 0.2688, 0.9969], ["In", 0.7826, 0.9778, 0.9973], ["Ga", 0.5029, 0.7578, 0.0057], ["In", 0.7233, 0.5169, 0.9936], ["Sr", 0.4609, 0.8984, 0.8465], ["Sr", 0.9509, 0.557, 0.638], ["Hf", 0.3362, 0.8097, 0.9292], ["O", 0.9658, 0.4186, 0.571], ["Hf", 0.5005, 0.2309, 0.584], ["O", 0.9245, 0.5912, 0.5138], ["O", 0.1381, 0.1234, 0.4236], ["O", 0.7476, 0.5754, 0.785], ["O", 0.4946, 0.618, 0.744], ["O", 0.1584, 0.2073, 0.891], ["O", 0.6341, 0.4017, 0.945], ["O", 0.8424, 0.1125, 0.549], ["Sr", 0.0685, 0.3644, 0.7071], ["Hf", 0.0062, 0.2326, 0.9208], ["Hf", 0.2594, 0.1565, 0.6309], ["Hf", 0.884, 0.615, 0.7432], ["Sr", 0.7901, 0.813, 0.6574], ["O", 0.2189, 0.8886, 0.4531], ["O", 0.1134, 0.6128, 0.4297], ["O", 0.1086, 0.1631, 0.9721], ["Sr", 0.8001, 0.8222, 0.8173], ["O", 0.9985, 0.4969, 0.7547], ["Sr", 0.4504, 0.9233, 0.6666], ["O", 0.6731, 0.2549, 0.5981], ["Sr", 0.3816, 0.2452, 0.8904], ["O", 0.3459, 0.0075, 0.9041], ["O", 0.3999, 0.851, 0.6043], ["O", 0.736, 0.2808, 0.4719], ["Hf", 0.2442, 0.2587, 0.5364], ["O", 0.5367, 0.4505, 0.6956], ["O", 0.4054, 0.5615, 0.6336], ["O", 0.29, 0.4601, 0.7433], ["Sr", 0.7033, 0.75, 0.9183], ["O", 0.2901, 0.1747, 0.4787], ["Hf", 0.4662, 0.6285, 0.6848], ["Sr", 0.1658, 0.6577, 0.7191], ["O", 0.3918, 0.4565, 0.8951], ["O", 0.0969, 0.1514, 0.5234], ["O", 0.9815, 0.9955, 0.4582], ["O", 0.4159, 0.3158, 0.5382], ["O", 0.5878, 0.6454, 0.9747], ["O", 0.1617, 0.923, 0.5224], ["O", 0.4066, 0.4038, 0.9756], ["Hf", 0.7127, 0.0684, 0.5867], ["O", 0.5291, 0.4864, 0.8049], ["O", 0.826, 0.5402, 0.9411], ["O", 0.1972, 0.297, 0.5908], ["O", 0.2826, 0.7047, 0.7759], ["O", 0.1213, 0.9274, 0.8572], ["Sr", 0.9735, 0.2413, 0.6116], ["O", 0.1783, 0.4667, 0.9357], ["O", 0.0688, 0.6145, 0.8862], ["O", 0.4788, 0.1708, 0.9548], ["O", 0.5654, 0.1114, 0.5406], ["Hf", 0.2709, 0.4358, 0.6264], ["Sr", 0.5651, 0.696, 0.5919], ["O", 0.905, 0.4281, 0.4347], ["O", 0.575, 0.0545, 0.885], ["O", 0.8802, 0.8458, 0.5317], ["O", 0.2203, 0.5361, 0.5821], ["O", 0.5025, 0.8369, 0.9111], ["O", 0.8138, 0.2249, 0.9133], ["O", 0.8051, 0.6474, 0.8592], ["O", 0.7758, 0.7814, 0.4569], ["O", 0.733, 0.1475, 0.835], ["Sr", 0.704, 0.3881, 0.6558], ["O", 0.9562, 0.7204, 0.7858], ["O", 0.6349, 0.315, 0.7604], ["O", 0.3312, 0.74, 0.6842], ["O", 0.1588, 0.5324, 0.6603], ["Sr", 0.5203, 0.2139, 0.4819], ["Sr", 0.9896, 0.7647, 0.4735], ["Sr", 0.3964, 0.2906, 0.7053], ["Sr", 0.9304, 0.2857, 0.5139], ["O", 0.3443, 0.1155, 0.5757], ["O", 0.248, 0.5335, 0.832], ["Hf", 0.8399, 0.6943, 0.5538], ["Sr", 0.5679, 0.7606, 0.4809], ["Sr", 0.7767, 0.9911, 0.4907], ["O", 0.6791, 0.6471, 0.5311], ["O", 0.153, 0.3954, 0.5145], ["O", 0.8703, 0.8341, 0.9736], ["O", 0.951, 0.3954, 0.8918], ["Hf", 0.1648, 0.0299, 0.8974], ["O", 0.538, 0.0689, 0.6144], ["O", 0.5992, 0.7555, 0.828], ["O", 0.6118, 0.5878, 0.432], ["O", 0.407, 0.3881, 0.4343], ["O", 0.5968, 0.581, 0.8937], ["O", 0.8084, 0.9115, 0.8784], ["O", 0.346, 0.6373, 0.9445], ["Hf", 0.151, 0.0474, 0.4789], ["O", 0.4256, 0.8494, 0.5246], ["O", 0.1803, 0.907, 0.9435], ["Hf", 0.2539, 0.5656, 0.8877], ["Sr", 0.1433, 0.7491, 0.822], ["O", 0.7553, 0.5322, 0.711], ["Hf", 0.6468, 0.5919, 0.8375], ["O", 0.7111, 0.4016, 0.8527], ["Hf", 0.6259, 0.2808, 0.8165], ["O", 0.8207, 0.001, 0.6239], ["O", 0.9434, 0.6994, 0.6964], ["Hf", 0.623, 0.4898, 0.7472], ["O", 0.1128, 0.0741, 0.623], ["Hf", 0.2729, 0.8007, 0.5015], ["Hf", 0.768, 0.3968, 0.9066], ["O", 0.421, 0.8809, 0.9779], ["Hf", 0.7501, 0.0718, 0.8868], ["O", 0.0483, 0.6618, 0.9667], ["Hf", 0.0754, 0.5388, 0.5485], ["O", 0.3605, 0.7035, 0.46], ["O", 0.4762, 0.2252, 0.83], ["O", 0.9882, 0.0589, 0.9126], ["O", 0.5794, 0.0159, 0.4507], ["O", 0.636, 0.9064, 0.5692], ["Sr", 0.948, 0.5172, 0.8292], ["O", 0.691, 0.003, 0.9464], ["O", 0.0124, 0.6756, 0.582], ["Sr", 0.9859, 0.8275, 0.9125], ["O", 0.7772, 0.67, 0.6082], ["Sr", 0.7513, 0.5119, 0.4809], ["Sr", 0.2661, 0.5126, 0.4705], ["Sr", 0.0084, 0.9761, 0.5697], ["Hf", 0.4664, 0.9678, 0.5675], ["Hf", 0.0103, 0.5222, 0.9335], ["O", 0.4134, 0.3078, 0.6274], ["O", 0.9118, 0.3599, 0.6617], ["O", 0.5827, 0.741, 0.6656], ["Hf", 0.5159, 0.0089, 0.9368], ["O", 0.3439, 0.0961, 0.6763], ["O", 0.2949, 0.7395, 0.8775], ["O", 0.1732, 0.6633, 0.5129], ["Sr", 0.2379, 0.7168, 0.619], ["Hf", 0.3601, 0.5536, 0.7835], ["O", 0.9699, 0.3518, 0.9651], ["O", 0.2152, 0.2988, 0.6651], ["Hf", 0.4976, 0.5181, 0.9361]]}, "definitions": "The barrier for holes is the channel's valence edge less the insulator's, and that for electrons is the insulator's conduction edge less the channel's. By our own rule, the glass's valence edge passes over one filled level for every 20 anions, which in oxides usually puts it 0.2 to 0.7 eV under the highest, and with nitrogen can put it further. Its conduction edge passes over up to as many empty levels that are spread over fewer than ten atoms.", "run_times": ["r²SCAN and HSE06 on the channel's crystal in our DFT code (8 atoms): 85 s on 16 vCPUs (Intel Xeon).", "melt, quench and vibrations of the glass with PET-MAD, 6 runs (100 atoms): 870 to 2,480 s each on 4 vCPUs (AMD EPYC, Intel Xeon).", "r²SCAN relaxation of the glass in our DFT code, 6 runs (100 atoms): 321 to 1,198 s each on 16 vCPUs (AMD EPYC, Intel Xeon).", "levels of the glass in our DFT code, once with HSE06 and twice with dielectric-dependent PBE0, 6 runs (100 atoms): 383 to 1,085 s each on 16 vCPUs (AMD EPYC, Intel Xeon).", "melt and quench of the insulator on the channel with PET-MAD, 10 runs (225 atoms): 670 to 1,785 s each on 16 vCPUs (AMD EPYC, Intel Xeon).", "r²SCAN relaxation of the stack in our DFT code, 10 runs (225 atoms): 335 to 938 s each on 16 vCPUs (AMD EPYC, Intel Xeon)."]}